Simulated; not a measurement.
{"formula": "Mn3GaC", "space_group": "Pm-3m", "property": "orbital make-up of the electronic states", "method": {"name": "r²SCAN, with Löwdin's projections of the states", "program": "our DFT code", "known_error": "In our tests on 61 crystals, our DFT code and VASP agreed within 0.05 eV on a centre and 1 point on a share nine times in ten, but another choice of orbitals often changes a share by 10 to 60% of itself, and typically moves a centre by 0.1 eV, or by 0.3 for an early metal's d and 0.7 for a metal's p."}, "notes": ["Our DFT code projects the states on free atoms' orbitals, made orthogonal by Löwdin's method, and our own script averages over energy, so counts and shares are approximate.", "A shell's centre is the mean energy of the middle 80% of its filled states, over all its element's atoms, and its marks are the means around their 10% and 90% points. Its count includes its share of the bonds, so a formally empty shell has one too.", "Energies are from the Fermi level, and states are counted down to −12 eV, or −17 for Ga 4s, Ga 4p and C 2p. A shell may have gaps between its marks, so its centre is a mean and needn't be a level. Weight in a distant band can pull a mark far out, and the centre too.", "Densities of states are of both spins, and are converged to about 5%, except beside narrow peaks and in dips. Those at the Fermi level are averaged over about 0.1 eV, so beside a steep edge they take in its tail.", "The rest of the states lies in shells that aren't named, such as most elements' outer s, or in no orbital, as between the atoms. Most metals' empty p shells aren't projected on, so their neighbours' counts and shares take in part of that weight.", "The remaining notes are on the crystal's structure and ground state.", "A non-collinear magnetic order, of which none was calculated, may be lower.", "r²SCAN can give a metal moments that are too large, or that the real one lacks, and can choose the wrong order.", "r²SCAN's large moments on Mn made several metals' volumes over 5% too large in our tests."], "caution": "The crystal's structure or ground state is in some doubt; see the notes after the results.", "structure": {"cell": {"a": 3.978}, "sites": [["Mn", "3c", 0, 0.5, 0.5], ["Ga", "1a", 0, 0, 0], ["C", "1b", 0.5, 0.5, 0.5]], "relaxed_in": "r²SCAN", "starting_structure": "a measured one from the Crystallography Open Database"}, "values": {"filled_shells": {"Mn 3d": {"electrons_per_atom": 5.6, "centre_eV": -3.06, "lower_mark_eV": -5.4, "upper_mark_eV": -1.1}, "Ga 4s": {"electrons_per_atom": 1.4, "centre_eV": -7.39, "lower_mark_eV": -8.6, "upper_mark_eV": -3.3}, "Ga 4p": {"electrons_per_atom": 2.7, "centre_eV": -3.37, "lower_mark_eV": -6.5, "upper_mark_eV": -1.1}, "C 2p": {"electrons_per_atom": 3.6, "centre_eV": -4.86, "lower_mark_eV": -7.0, "upper_mark_eV": -1.7}}, "states_at_the_fermi_level_per_eV_per_atom": 0.46, "mean_states_per_eV_per_atom_in_ranges_from_the_fermi_level": {"−1.5 to 0 eV": 0.51, "−0.3 to 0 eV": 0.43, "0 to 0.3 eV": 0.55, "0 to 1.5 eV": 0.71}, "shares_at_the_fermi_level_percent": {"Mn 3d": 75, "Ga 4p": 8, "C 2p": 7, "Ga 4s": 1, "the rest": 8}, "states_at_the_fermi_level_per_eV_per_atom_of_its_element": {"Mn 3d": 0.58, "Ga 4s": 0.028, "Ga 4p": 0.18, "C 2p": 0.17}}, "ground_state": {"method": "r²SCAN", "program": "our DFT code", "energy_above_hull_meV_per_atom": 0, "magnetic_order": "antiferromagnetic"}, "notes_on_the_results": {"notes": ["Within 1.5 eV of the Fermi level the density of states, per eV and atom and averaged over about 0.1 eV, is highest (1.25) at +0.95 eV. It stays above half of that from +0.58 to +1.08 eV. Within 1.5 eV of the Fermi level it is lowest (0.26) at −0.50 eV.", "The remaining notes are on the crystal's structure and ground state.", "Its volume ends 6% larger than in the measured structure from which it began, which is beyond the usual error.", "In its magnetic order, a distortion strains the crystal by up to 1.9% and shifts atoms by up to 0.03 Å, which is averaged out in the structure that is given."]}, "run_times": {"this_property": ["Our DFT code, r²SCAN single point with density of states (10 atoms, 405 k-points, 2,304-point k-mesh for the density of states, spin-polarised): 23 s on 16 vCPUs (AMD EPYC)."]}}